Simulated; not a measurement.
{"subject": "2H-MoS₂ with Hf on 4.17% of the Mo sites (7.7×10²⁰ cm⁻³)", "series": ["Dopants on 4.17% of the Mo sites of 2H-MoS₂ (7.7×10²⁰ cm⁻³)", "Hf on Mo in 2H-MoS₂"], "host": {"name": "2H-MoS₂", "space_group": "P6_3/mmc", "conventional_vectors_ang": {"a": [3.173, 0.0, 0.0], "b": [-1.587, 2.748, 0.0], "c": [0.0, 0.0, 12.436]}, "about": "Its lattice was relaxed beforehand in our DFT code, with r²SCAN+rVV10. It's the bulk layered crystal, and not a monolayer. Where the cell has several layers, only one holds a dopant.", "conduction_edge_at": "0.53 of the way from Γ to K", "valence_edge_at": "Γ"}, "cell": {"about": "One neutral dopant in a periodic cell with the undoped lattice, so the dopants form an ordered array, all of them substitutional, with no pairs, clusters or compensating defects. It doesn't show whether so much can be dissolved, or how much of it would be active in a real sample. In particular, one neutral dopant can't form a negative DX centre by taking another's electron.", "formula": "Mo23S48Hf", "nearest_dopants_apart_ang": 11.0, "vectors_ang": [[0.0, 10.992, 0.0], [-9.52, 5.496, 0.0], [0.0, 0.0, 12.436]]}, "structure": {"method": "r²SCAN+rVV10 in VASP 6.6.1 (our patched build), on a k-mesh of 3×3×3, through Γ, with our own optimiser. PBEsol first relaxed 6 starts with no symmetry in a cell of 72 atoms: the dopant on its site, with its neighbours moved out or in, with a bond broken in either of two ways, and shaken. r²SCAN+rVV10 then relaxed the lowest few there, each with the symmetry that it nearly had, and the best once more with no symmetry and a bond stretched. A form with less symmetry is taken only if it's lower by about 0.03 eV. In r²SCAN+rVV10, a dopant whose valence differs from the replaced atom's began with a moment, and unless one is given lost it, or was lower without it. A hybrid's own relaxation, which wasn't run, might trap a carrier that this leaves free.", "site": "Mo site, beside 6 S", "point_group": "-6m2", "keeps_the_site's_symmetry": true, "dopant's_move_ang": 0.0, "bonds_ang": ["S 2.489", "S 2.489", "S 2.489", "S 2.489", "S 2.489", "S 2.489"], "the_replaced_atom's_bonds_ang": ["S 2.405", "S 2.405", "S 2.405", "S 2.405", "S 2.405", "S 2.405"], "atoms_near_the_dopant_ang": ["Hf 0.000 0.000 0.000", "S 0.000 1.931 1.571", "S 0.000 1.931 -1.571", "S -1.672 -0.965 1.571", "S -1.672 -0.965 -1.571", "S 1.672 -0.965 1.571", "S 1.672 -0.965 -1.571", "Mo -1.589 2.804 0.000", "Mo 3.223 -0.026 0.000", "Mo 1.589 2.804 0.000", "Mo -1.634 -2.778 0.000", "Mo -3.223 -0.026 0.000", "Mo 1.634 -2.778 0.000", "S 3.151 1.819 1.549", "S 3.151 1.819 -1.549", "S 0.000 -3.638 1.549", "S 0.000 -3.638 -1.549", "S -3.151 1.819 1.549", "S -3.151 1.819 -1.549"]}, "lattice_strain": {"method": "r²SCAN+rVV10 in VASP 6.6.1 (our patched build): the doped cell's stress, less the undoped cell's and corrected for the plane waves' cutoff and the forces left on its atoms, over the host's stiffness. This is the strain that would free the cell, to first order, averaged over the dopant's orientations. It includes the free carriers' own effect. The bands below are at the undoped lattice, and the gap's further change is the undoped host's under this strain, in r²SCAN+rVV10.", "known_error": "Against measured lattices, for 17 dopants in Si, Ge, diamond, GaAs, GaSb and two oxides, the median error in the strain over the dopants' density was 0.25 Å³, or 9%, with every sign right, which passed our check. In those oxides, Nb's in SrTiO₃ was 1% too large, and Sn's in In₂O₃ 37% too small. It has no layered host.", "mean_linear_strain_percent": 0.087, "by_axis_percent": {"across c": 0.642, "along c": -1.023}, "linear_strain_over_the_dopants'_density_ang3": 1.14, "gap's_further_change_eV": -0.066}, "bands": {"method": "Each method is a self-consistent run in VASP 6.6.1 (our patched build) on the structure above, with a Gaussian smearing of 0.08 eV and no spin–orbit coupling. Our own script unfolds its orbitals by projecting them on the host's Bloch states. A doped cell's band edge is where most of the weight of the host's edge state has gone, so the dopant's own states may lie in the gap beyond it. Where the dopant splits degenerate states, an edge or valley is the mean of those that fold onto one k-point of the cell. Changes are from the same cell with no dopant, and an edge's own shift is against the mean potential at the cores of the host's atoms beyond the dopant's neighbours. A share on an atom is that of the weight within all the atoms' spheres. Carriers count as free where over half of their orbital (or 35%, if that gives a whole number of them) lies on the host's few states nearest the edge, or nearly all on its nearest dozen, and the edge itself holds some. Two filled orbitals that share one such state evenly count as one. The plane waves reach 330 eV, with the PAW files Hf_pv, Mo_sv and S_GW. Levels are from the doped cell's valence edge, and their ranges are over the k-points that were run. The dopant's own are the states with over a quarter of their weight on it, within the energies that were looked at. For these levels, an edge that isn't well defined is taken as the undoped cell's, aligned by the potential at the cores, or, in a cell with no free carriers or partly filled band, as its lowest empty level, if that is higher.", "known_error": "Which of a dopant's carriers are bound, and its own levels, weren't checked against measurements, and one dopant in a cell can't be a mixture of charge states. Mo on 6.25% of In₂O₃'s In sites has no free electrons here in HSE06, though measured Mo-doped films have 2 to 5×10²⁰ cm⁻³. In our tests on F in ZnO and Al in Si, a cutoff of 620 eV with finer grids moved the meta-GGAs' change of gap, Fermi level and mass by at most 1%. For Al in 54 atoms of Si, a finer k-mesh moved HSE06's by 3%, 1% and under 1%. The array's shape matters. For 147 dopants in two shapes of cell, scaled to one concentration, r²SCAN's change of gap differed by a median of 0.012 eV (28% of it), and for one in ten by over 0.04 eV, or more than its own size.", "HSE06, a screened hybrid": {"k_mesh": "2×2×2, shifted off Γ", "spin": "It was run without spin.", "outcome": "It gives no free carriers.", "undoped_gap_eV": 1.489, "conduction_edge": {"shift_eV": 0.046, "weight_kept_percent": 95, "on_the_dopant_percent": 0.3, "split_between": [{"shift_eV": -0.032, "weight_percent": 25}, {"shift_eV": 0.067, "weight_percent": 69}]}, "valence_edge": {"note": "It isn't well defined, since the dopant spreads its weight over levels that lie well apart.", "split_between": [{"shift_eV": -0.651, "weight_percent": 16}, {"shift_eV": 0.249, "weight_percent": 82}]}, "gap_between_the_cell's_filled_and_empty_bands_at_the_k_points_run_eV": 0.32, "next_valleys": [{"band": "conduction", "at": "K", "from_the_edge_when_undoped_eV": 0.001, "change_eV": 0.03}], "impurity_bands_in_the_gap": [{"mean_eV": 0.05, "range_eV": [-0.02, 0.25], "filled_percent": 0, "on_the_dopant_percent": 9, "on_its_neighbours_percent": 12, "can_hold_electrons": 2}], "energies_looked_at_eV": [-1.3, 2.7]}, "r²SCAN, a meta-GGA": {"k_mesh": "5×5×5, through Γ", "spin": "It was run without spin.", "outcome": "The dopant mixes so strongly with the host's valence band that its holes are neither clearly free nor clearly bound, so they are given no number, Fermi level or mass.", "undoped_gap_eV": 1.03, "gap_change_eV": -0.075, "conduction_edge": {"shift_eV": 0.042, "weight_kept_percent": 94, "on_the_dopant_percent": 0.3, "split_between": [{"shift_eV": 0.01, "weight_percent": 59}, {"shift_eV": 0.091, "weight_percent": 35}]}, "valence_edge": {"shift_eV": 0.117, "weight_kept_percent": 88, "on_the_dopant_percent": 2.5, "split_between": [{"shift_eV": -0.699, "weight_percent": 9}, {"shift_eV": 0.117, "weight_percent": 88}]}, "gap_between_the_cell's_filled_and_empty_bands_at_the_k_points_run_eV": 0.158, "next_valleys": [{"band": "conduction", "at": "K", "from_the_edge_when_undoped_eV": 0.064, "change_eV": 0.021}]}, "TASK, a meta-GGA made for band gaps": {"k_mesh": "5×5×5, through Γ", "spin": "It was run without spin.", "outcome": "The dopant mixes so strongly with the host's valence band that its holes are neither clearly free nor clearly bound, so they are given no number, Fermi level or mass.", "undoped_gap_eV": 1.225, "gap_change_eV": -0.098, "conduction_edge": {"shift_eV": 0.035, "weight_kept_percent": 93, "on_the_dopant_percent": 0.2, "split_between": [{"shift_eV": -0.032, "weight_percent": 22}, {"shift_eV": 0.041, "weight_percent": 55}, {"shift_eV": 0.102, "weight_percent": 15}]}, "valence_edge": {"shift_eV": 0.133, "weight_kept_percent": 87, "on_the_dopant_percent": 2.5, "split_between": [{"shift_eV": -0.687, "weight_percent": 11}, {"shift_eV": 0.133, "weight_percent": 87}]}, "gap_between_the_cell's_filled_and_empty_bands_at_the_k_points_run_eV": 0.203, "next_valleys": [{"band": "conduction", "at": "K", "from_the_edge_when_undoped_eV": -0.072, "change_eV": 0.031}], "notes": ["In this method the undoped conduction band has another state 0.07 eV further into the gap than the edge that is followed, and so a narrower gap than is given."]}, "LAK, a meta-GGA made for gaps and bonding": {"k_mesh": "5×5×5, through Γ", "spin": "It was run without spin.", "outcome": "The dopant mixes so strongly with the host's valence band that its holes are neither clearly free nor clearly bound, so they are given no number, Fermi level or mass.", "undoped_gap_eV": 1.08, "gap_change_eV": -0.082, "conduction_edge": {"shift_eV": 0.043, "weight_kept_percent": 94, "on_the_dopant_percent": 0.3, "split_between": [{"shift_eV": -0.023, "weight_percent": 25}, {"shift_eV": 0.033, "weight_percent": 33}, {"shift_eV": 0.09, "weight_percent": 36}]}, "valence_edge": {"shift_eV": 0.125, "weight_kept_percent": 87, "on_the_dopant_percent": 2.4, "split_between": [{"shift_eV": -0.679, "weight_percent": 10}, {"shift_eV": 0.125, "weight_percent": 87}]}, "gap_between_the_cell's_filled_and_empty_bands_at_the_k_points_run_eV": 0.186, "next_valleys": [{"band": "conduction", "at": "K", "from_the_edge_when_undoped_eV": 0.039, "change_eV": 0.023}]}, "agreement": "At the undoped lattice the gap narrows in r²SCAN, TASK and LAK."}, "run_times": ["PBEsol relaxation of a doped cell in VASP, 6 runs (72 atoms): 492 to 1,297 s each on 16 vCPUs (AMD EPYC, Intel Xeon).", "r²SCAN+rVV10 relaxation of a doped cell in VASP, 2 runs (72 atoms): 1,070 to 1,956 s each on 32 vCPUs (AMD EPYC).", "r²SCAN bands of the doped cell in VASP (72 atoms): 969 s on 32 vCPUs (Intel Xeon).", "r²SCAN+rVV10 stress of the doped cell in VASP (72 atoms): 1,505 s on 32 vCPUs (AMD EPYC).", "r²SCAN+rVV10 stress of the undoped cell in VASP (72 atoms): 1,546 s on 32 vCPUs (AMD EPYC).", "r²SCAN bands of the undoped cell in VASP (72 atoms): 1,022 s on 32 vCPUs (Intel Xeon).", "r²SCAN bands of the undoped cell with carriers in a uniform background in VASP (72 atoms): 917 s on 32 vCPUs (AMD EPYC).", "TASK bands of the doped cell in VASP (72 atoms): 1,059 s on 32 vCPUs (AMD EPYC).", "TASK bands of the undoped cell in VASP (72 atoms): 908 s on 32 vCPUs (Intel Xeon).", "TASK bands of the undoped cell with carriers in a uniform background in VASP (72 atoms): 1,295 s on 32 vCPUs (AMD EPYC).", "LAK bands of the doped cell in VASP (72 atoms): 1,207 s on 32 vCPUs (Intel Xeon).", "LAK bands of the undoped cell in VASP (72 atoms): 983 s on 32 vCPUs (AMD EPYC).", "LAK bands of the undoped cell with carriers in a uniform background in VASP (72 atoms): 969 s on 32 vCPUs (AMD EPYC).", "HSE06 bands of the doped cell in VASP (72 atoms): 8,830 s on 32 vCPUs (AMD EPYC).", "HSE06 bands of the undoped cell in VASP (72 atoms): 8,157 s on 32 vCPUs (Intel Xeon).", "HSE06 bands of the undoped cell with carriers in a uniform background in VASP (72 atoms): 7,389 s on 32 vCPUs (Intel Xeon)."]}